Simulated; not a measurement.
{"formula": "CaPd3In2", "space_group": "P6_3/mmc", "property": "lattice thermal conductivity", "of": {"temperature_K": 600}, "method": {"name": "the phonons' Boltzmann equation with three-phonon, four-phonon and isotope scattering but none by electrons, and wave-like tunnelling between branches, on forces from r²SCAN", "program": "The DFT code, phono3py 4.13 and FourPhonon 1.3, with our own scripts for the force constants", "known_error": "In our tests near 300 K, some in PBEsol, crystals that were too anharmonic for this method or had imaginary modes came out at 0.3 to 4 times the measured value."}, "notes": ["The crystal is taken as perfectly ordered, and any mixing of its elements on one kind of site, as in a solid solution, would usually lower the conductivity, and greatly if their masses differ widely.", "In r²SCAN the crystal has no gap, or one of under 0.1 eV. Heat that electrons carry, which is most of a good metal's, is left out, and so is their scattering of phonons. In our test, InAs, InSb and black phosphorus, whose calculated gaps are under 0.1 eV, came within 13% of their measured conductivities. Cu, TiC and θ-TaN came within 15% of the lattice's part in published calculations that have that scattering, but W was 4 times as high. Al was about 2 to 3.5 times as high as published even without it.", "The supercells' electrons are smeared by 0.2 eV, which weakens any anomaly that comes from the Fermi surface.", "Wavevectors q are in the reciprocal axes of the conventional cell."], "caution": "Some of these results are doubtful; see the notes after them.", "values": {"conductivity_W_per_m_K": null}, "structure": {"cell": {"a": 4.588, "c": 12.754}, "sites": [["Ca", "2b", 0, 0, 0.25], ["Pd", "2a", 0, 0, 0], ["Pd", "4f", "1/3", "2/3", 0.1308], ["In", "4f", "1/3", "2/3", 0.5844]], "relaxed_in": "r²SCAN", "starting_structure": "a calculated one from the Open Quantum Materials Database"}, "ground_state": {"method": "r²SCAN", "program": "dft", "energy_above_hull_meV_per_atom": 0, "magnetic_order": "none"}, "notes_on_the_results": {"notes": ["The conductivity isn't settled at 600 K, since in displacements as large as thermal motion's the cubic forces are 33.7% of the harmonic ones, and we trust this perturbation theory only up to 30%. The fitted force constants give no imaginary phonon.", "The solution itself came to 0.79 W/(m K), as a mean over directions. That and the figures below may be far off, and count as no values. In our tests, crystals that were too anharmonic mostly came out at 0.4 to 0.9 times their measured conductivities, but CuI at 4 times. The force constants were fitted to the forces in 62 randomly displaced supercells, without the long-range forces of Born charges, which need a gap.", "By direction, the solution came to 0.90 W/(m K) in the plane of a and b, and 0.56 along c.", "The heat capacity is 2.12 MJ/(m³ K). In displacements as large as classical thermal motion's, the cubic forces are 34% of the harmonic ones. The strongest bonds set that figure, which says little of a loosely held atom. Over all the modes, most of which carry little heat, the phonons' widths are on average 6.1% of their frequencies. Four-phonon collisions make 20% of the scattering of those that carry the heat.", "Half of the heat is carried by phonons below 43 cm⁻¹, and nine tenths below 99, in a spectrum that reaches 203. Half is carried by free paths of over 6.6 nm, in modes that hold 1.1% of the heat capacity. Half is carried by phonons that are faster than 1.8 km/s, and half by those that live longer than 3.5 ps. These medians follow whichever modes still carry the heat, so more scattering can raise them.", "By frequency, in steps of 20 cm⁻¹ from zero, the shares of the heat are 14, 33, 28, 11, 4, 2 and 3%, with 5% above 140. By branch, counted from the lowest at each wavevector, the first 6 carry 17, 19, 22, 8, 11 and 3%, and the other 30 together 19%.", "These are the 8 modes with the largest shares of the heat on this mesh of 845 wavevectors, each with its number of equivalent wavevectors, its frequency, speed and lifetime, and their joint share: branch 3 at q = (1/13, 0, 1/5), ×12, 33 cm⁻¹, 3.8 km/s, 7.5 ps, 7.1%; branch 3 at q = (1/13, 0, 0), ×6, 28 cm⁻¹, 4.2 km/s, 8.2 ps, 5.8%; branch 1 at q = (1/13, 0, 0), ×6, 13 cm⁻¹, 2.0 km/s, 29 ps, 4.8%; branch 5 at q = (1/13, 0, 2/5), ×12, 43 cm⁻¹, 3.1 km/s, 5.6 ps, 2.8%; branch 1 at q = (1/13, 0, 1/5), ×12, 16 cm⁻¹, 1.9 km/s, 10 ps, 2.4%; branch 2 at q = (1/13, 0, 1/5), ×12, 17 cm⁻¹, 2.0 km/s, 9.1 ps, 2.3%; branch 5 at q = (1/13, 1/13, 1/5), ×12, 49 cm⁻¹, 3.3 km/s, 3.8 ps, 2.1%; branch 3 at q = (0, 0, 1/5), ×2, 18 cm⁻¹, 3.3 km/s, 16 ps, 2.0%. The modes nearest Γ also stand for the longer waves that the mesh misses, so their shares, and those of the lowest frequencies, depend on the mesh. The four-phonon rates are sampled at random, so the lifetime and share of a mode that is scattered mostly that way can be far off.", "It would be 22% higher without four-phonon scattering, the same with one isotope of each element, and the same by relaxation times, which treat every collision as resisting the flow. Tunnelling between modes gives 22% of it, or 0.17 W/(m K), which is left out of the shares of the heat above. Tunnelling isn't calculated again for any figure in grains, with one isotope or without four-phonon scattering. Our own correction for the longest sound waves, which phono3py's mesh samples poorly, gives 9% of the conductivity. In grains of 100 nm, whose walls scatter every phonon, it is 0.71 W/(m K), or 90% as much.", "At 600 K its phonons are strongly damped. Heat then also shifts their frequencies, which is left out, and can change the value by a third or more.", "A separate calculation of its harmonic spectrum, by frozen waves, found no imaginary mode at its own wavevectors."]}, "run_times": {"this_property": ["Drawing of randomly displaced supercells: 1 s on 4 vCPUs (AMD EPYC).", "r²SCAN single point, 66 runs: from 20 s (36 atoms, 24 k-points) to 5.5 min (60 atoms, 48 k-points) on 16 vCPUs, summing to 92 min.", "phono3py and FourPhonon, phonon Boltzmann transport with three-phonon scattering and randomly sampled four-phonon processes, after a fit of force constants to given forces (12 atoms, 845 three-phonon q-points): 2.9 min on 16 vCPUs (AMD EPYC).", "Together these used 25 vCPU-hours."]}}